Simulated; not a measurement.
{"formula": "UAl2", "space_group": "Fd-3m", "property": "altermagnetism and spin splitting", "method": {"name": "r²SCAN", "program": "dft", "known_error": "Its classing of a given order agreed with a second analysis for all 137 antiferromagnets in our tests, so it is as sure as the calculated order and structure."}, "notes": ["The values leave out spin–orbit coupling.", "The remaining notes are on the crystal's structure and ground state.", "A partly filled 5f shell has several states in r²SCAN, and a calculation can end in one that is up to 0.1 eV per atom above the lowest, with another gap and another ranking of the magnetic orders. In our tests, r²SCAN's volumes for metals with moments on uranium ran from 4% too small to 7% too large.", "The moments on uranium are the spins alone, without the orbital moment, which opposes the spin and is usually as large or larger. The real moments on uranium, and their order, may be quite different, and in many such metals they vanish.", "DFT can miss strong correlation in the 5f bands of uranium, so the real states at the Fermi level may be quite different.", "r²SCAN can give a metal moments that are too large, or that the real one lacks, and can choose the wrong order."], "caution": "The crystal's structure or ground state is in some doubt; see the notes after the results.", "structure": {"origin_choice": 2, "cell": {"a": 7.791}, "sites": [["U", "8a", 0.125, 0.125, 0.125], ["Al", "16d", 0.5, 0.5, 0.5]], "relaxed_in": "r²SCAN", "starting_structure": "a calculated one from the Materials Project"}, "values": {"is_altermagnet": false, "largest_spin_moment_within_a_sphere_μB": 2.43}, "ground_state": {"method": "r²SCAN", "program": "dft", "energy_above_hull_meV_per_atom": 0, "magnetic_order": "antiferromagnetic"}, "notes_on_the_results": {"notes": ["In the calculated order, spins are opposed in all of the U–U pairs at 3.37 Å. The real crystal's pattern can be another.", "It isn't an altermagnet, since an inversion takes one spin's atoms to the other's, which makes the two spins' bands the same at every k-point. None of the orders that were searched is one.", "The remaining notes are on the crystal's structure and ground state.", "Spin–orbit coupling takes the ground state's density of states at the Fermi level from 0.87 to 1.51 per eV per atom. So large a change may come from a sharp peak, and is then unreliable."]}}